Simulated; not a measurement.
{"formula": "NaCa2NpO6", "space_group": "R3", "property": "refractive index and optical absorption", "method": {"name": "r²SCAN with spin–orbit coupling, by independent particles, with the shift that would give HSE06's gap without the coupling, and without excitons, local fields or phonons", "program": "dft", "known_error": "In our tests it missed 15 measured gaps of compounds of Tl, Pb or Bi by 0.4 eV on average, mostly too low, and eight refractive indices were 4% too high."}, "notes": ["Each transition is smeared by 0.1 eV, which limits how well an onset is placed.", "The remaining notes are on the crystal's structure and ground state.", "Where empty 5f levels set the gap, that in r²SCAN can be far narrower than a hybrid functional's, and we haven't tested it against measurement.", "With spin–orbit coupling a gap in r²SCAN is usually too narrow, so it needn't be nearer the real one than the gap without."], "caution": "Some of these results are doubtful; see the notes after them.", "structure": {"cell": {"a": 5.788, "c": 14.917}, "sites": [["Na", "3a", 0, 0, 0], ["Ca", "3a", 0, 0, 0.2147], ["Ca", "3a", 0, 0, 0.7275], ["Np", "3a", 0, 0, 0.5142], ["O", "9b", 0.0101, 0.7337, 0.5979], ["O", "9b", 0.0546, 0.3472, 0.1117]], "relaxed_in": "r²SCAN", "starting_structure": "a calculated one from the Alexandria database"}, "values": {"refractive_index_at_long_wavelengths": 1.94, "electronic_permittivity": 3.77, "refractive_index_at_589_nm": 2.0, "refractive_index_at_589_nm_by_polarisation": {"across c": 2.01, "along c": 1.98}, "birefringence_at_long_wavelengths": 0.029, "birefringence_at_589_nm": 0.034, "abbe_number": 18, "onset_of_direct_absorption_at_1_per_μm_eV": 2.95, "onset_above_band_gap_eV": 0.02, "onset_of_direct_absorption_at_10_per_μm_eV": 4.37, "direct_absorption_at_589_nm_per_μm": 0, "efficiency_of_an_ideal_solar_cell_0.5_μm_thick_by_direct_absorption_percent": 4.2}, "ground_state": {"method": "r²SCAN", "program": "dft", "energy_above_hull_meV_per_atom": 53, "magnetic_order": "none"}, "notes_on_the_results": {"notes": ["Every transition is moved up by 1.75 eV, which without the coupling would make the least direct gap 3.29 eV, as in HSE06. The coupling narrows r²SCAN's least direct gap by 0.34 eV, to 1.20 eV, which the shift makes 2.95 eV. It narrows r²SCAN's band gap by 0.34 eV, and the same change turns the 3.28 eV in HSE06 into 2.93 eV.", "The polarisations' onsets lie close together: their spread, from where one reaches 1 per μm to where all do, is 0.04 eV.", "Up to 10 eV, the mean ε₂, smoothed by 0.1 eV, has 7 peaks, of which the lowest in energy and the most prominent are 0.34 at 3.1 eV, 5.8 at 5.0 eV, 7.3 at 7.6 eV and 6.0 at 8.9 eV.", "Sunlight (AM1.5G) offers 2.3 mA/cm² above the band gap of 2.93 eV, of which a film 500 nm thick on a mirror, with no reflection at its front, absorbs 1.7. With only the radiative loss of a perfect absorber with that gap, a film's efficiency would be 4.2%. That is as uncertain as the absorption near the edge.", "Without the coupling, by the same functional and shift, absorption would reach 1 per μm at 3.29 eV, which is 0.01 eV above its band gap of 3.28 eV; the index at 589 nm would be 2.01; the Abbe number would be 21.2; a film's efficiency would be 1.6%.", "With an empty 5f shell, the real absorption can begin far under HSE06's gap. UO₃'s begins about 1 eV under it (Wei et al., Chem. Sci. 16, 6744, 2025), and uranyl salts absorb from 2.5 eV (Skrodzki et al., Sci. Rep. 8, 11629, 2018), though our HSE06 gives UO₂F₂ a gap of 5.0 eV. The shift exceeds the unshifted direct gap with the coupling, so the strength of the absorption near the edge is uncertain. r²SCAN misplaces the f levels of Np, so the transitions from or to them are unreliable."]}, "run_times": {"this_property": ["r²SCAN single point (10 atoms, 4×4×4 k-mesh): 8 s on 4 vCPUs (Intel Xeon).", "HSE06 single point with band energies (10 atoms, 4×4×4 k-mesh, bands at 2 k-points): 20 s on 16 vCPUs (AMD EPYC).", "r²SCAN+SOC single point with band energies (10 atoms, 4×4×4 k-mesh, with a search for the band edges over many further k-points): 99 s on 16 vCPUs (Intel Xeon).", "r²SCAN+SOC single point with independent-particle optics (10 atoms, 98 k-points, 6,272-point k-mesh for the optics, 108 empty bands): 24 min on 32 vCPUs (Intel Xeon).", "r²SCAN single point with independent-particle optics (10 atoms, 98 k-points, 6,272-point k-mesh for the optics, 54 empty bands): 2.0 min on 16 vCPUs (AMD EPYC).", "r²SCAN single point with independent-particle optics (10 atoms, 5×5×5 k-mesh, 54 empty bands, k·p interpolation between the k-points): 6.5 min on 4 vCPUs (Intel Xeon).", "Together these used 14 vCPU-hours."]}}